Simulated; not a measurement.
{"formula": "C12H2AgCl2N4", "space_group": "P2/c", "property": "relaxed structure and formation energy", "method": {"name": "r²SCAN+rVV10", "program": "dft", "known_error": "On molecular and organic crystals with hydrogen in our tests, none with a Hubbard U, it put 14 formation energies 0.1 eV per atom below their measured enthalpies, and made volumes 5% too small, on average. Its competing phases and elements may have used one too. Put on one zero, their energies agreed within 0.13 meV per atom in nine of ten, but about one magnetic run in fifty ended in another state."}, "notes": ["The hull is built from a list of measured and predicted phases of these elements, in the same method. Most of those were relaxed by a learned potential and then loosely by DFT, which in a few left the potential's cell as it was.", "In our tests the cohesive energies of 22 transition metals missed by 0.4 eV per atom on average, and a compound carries its elements' errors in proportion.", "The states at the Fermi level are averaged over about 0.1 eV.", "An organic compound can lie far above the hull and still keep, since its bonds change only over high barriers.", "The groups are judged by their atoms' distances, and leave out bonds to metals.", "A label such as C1 counts that element's sites, in the structure's order.", "The formation energy is relative to fcc Ag, graphite, N₂ molecules, H₂ molecules and Cl₂ molecules.", "Our list of phases has no other structure of this formula, so none was compared."], "values": {"formation_energy_eV_per_atom": 0.267, "energy_above_hull_meV_per_atom": 454, "cohesive_energy_eV_per_atom": 5.55, "band_gap_eV": 0.0, "states_at_fermi_level_per_eV_per_atom": 0.09, "unenhanced_sommerfeld_coefficient_mJ_per_K2_per_mol_of_atoms": 0.22, "density_g_per_cm3": 2.41, "volume_Å3_per_atom": 12.51, "magnetic_order": "none", "covalent_groups_of_non_metals_per_formula_unit": {"C12H2Cl2N4": 1}, "dimensions_of_bonding": 3, "is_polar": false, "nearest_neighbours_Å": {"C–H": 1.08, "C–N": 1.16, "C–C": 1.37, "C–Cl": 1.72, "Ag–N": 2.25}, "neighbours": {"Ag": "4 N (2 at 2.25 and 2 at 2.32 Å) [AgN₄, with angles of 98, 104, 124 and 131°]", "C1 and C4": "1 N at 1.16 Å and 1 C at 1.40 to 1.41 Å (N–C–C 174 to 179°)", "C2": "1 H at 1.08 Å and 2 C at 1.37 and 1.42 Å (C–C–C 123°)", "C3": "2 C at 1.37 and 1.42 Å (122° apart) and 1 Cl at 1.72 Å", "C5 and C6": "3 C at 1.40 to 1.42 Å", "N1 and N2": "1 C at 1.16 Å and 1 Ag at 2.25 to 2.32 Å (C–N–Ag 147 to 153°)", "H": "1 C at 1.08 Å", "Cl": "1 C at 1.72 Å"}, "shortest_distances_of_other_pairs_Å": {"Ag–Ag": 3.47}, "lowest_mixture_of_other_formulas": [{"formula": "C", "share_of_atoms": 0.571}, {"formula": "NH4AgCl3", "space_group": "P-4m2", "share_of_atoms": 0.214, "formation_energy_eV_per_atom": -0.689, "structure_is_from": "Alexandria"}, {"formula": "N2", "space_group": "P4_2/mnm", "share_of_atoms": 0.167, "formation_energy_eV_per_atom": -0.047, "structure_is_from": "the Materials Project"}, {"formula": "AgCl", "space_group": "Fm-3m", "share_of_atoms": 0.048, "formation_energy_eV_per_atom": -0.673, "structure_is_from": "the Materials Project"}], "energy_above_that_mixture_meV_per_atom": 454}, "measured": ["Measured at 110 K: a = 6.787 Å, b = 3.534 Å, c = 22.719 Å and β = 90.69° (Journal of Materials Chemistry C, 2014; COD 7233595). The relaxed volume is 3.6% smaller. In the measured cell, the relaxed fractional coordinates put every atom but H within 0.11 Å of its measured place, and every H within 0.17 Å. A measured place of H is often rough, above all where it was found with X-rays, which hardly see H and put it too near the atom that it is bonded to. One C atom's nearest N in the measured crystal lies at 1.14 Å, and in the relaxed one those two lie 1.16 Å apart. Either the calculation or the measurement may be at fault, since published coordinates are often much less sure than the cell.", "Measured: volume 12.97 Å³/atom (110 K, diffraction)."], "structure": {"cell": {"a": 6.724, "b": 3.473, "c": 22.503, "beta": 90.69}, "sites": [["Ag", "2e", 0, 0.1103, 0.25], ["C", "4g", 0.2968, 0.3122, 0.651], ["C", "4g", 0.332, 0.3614, 0.5272], ["C", "4g", 0.3376, 0.3768, 0.4665], ["C", "4g", 0.3821, 0.4492, 0.3299], ["C", "4g", 0.4747, 0.4517, 0.6268], ["C", "4g", 0.4932, 0.4815, 0.564], ["N", "4g", 0.1491, 0.2035, 0.6714], ["N", "4g", 0.2752, 0.3792, 0.2905], ["H", "4g", 0.1986, 0.2526, 0.5478], ["Cl", "4g", 0.1313, 0.2191, 0.4273]], "relaxed_in": "r²SCAN+rVV10", "before_relaxation": {"source": "a measured one from the Crystallography Open Database", "space_group": "P2/c", "cell": {"a": 6.787, "b": 3.534, "c": 22.719, "beta": 90.69}, "sites": [["Ag", "2e", 0, 0.0993, 0.25], ["C", "4g", 0.3042, 0.312, 0.6506], ["C", "4g", 0.3354, 0.361, 0.5276], ["C", "4g", 0.3389, 0.377, 0.4675], ["C", "4g", 0.3746, 0.449, 0.3319], ["C", "4g", 0.4797, 0.455, 0.6257], ["C", "4g", 0.4955, 0.484, 0.5635], ["N", "4g", 0.1647, 0.2008, 0.6717], ["N", "4g", 0.2673, 0.369, 0.294], ["H", "4g", 0.2213, 0.2632, 0.546], ["Cl", "4g", 0.1295, 0.2152, 0.4295]]}}, "notes_on_the_results": {"notes": ["DFT reaches this structure both by itself and after a learned potential has taken the relaxation's first steps. No distortion of lower symmetry was looked for, except any that an order of spins or orbitals brings, so the crystal may be unstable against one.", "No lower state came from starting with parallel or opposed spins.", "Its Fermi level lies about 0.4 eV above a gap of about 0.3 eV, with 2 electrons between them for every 42 atoms, and about 0.4 eV below a gap of about 1.9 eV, with 2 holes between them for every 42 atoms. A functional without exact exchange, or a high symmetry, can spread out a carrier that the real crystal traps."]}, "run_times": {"relaxation_and_ground_state": ["The learned potential PET-MAD, first guess at the structure, which DFT may not use (42 atoms): 23 s on 4 vCPUs (AMD EPYC).", "r²SCAN+rVV10 single point, 35 runs: from 6 s (42 atoms, 24 k-points, light settings) to 46 s (42 atoms, 128 k-points, spin-polarised) on 16 vCPUs (AMD EPYC), summing to 14 min.", "r²SCAN+rVV10 relaxation, 6 runs (42 atoms): from 17 s (72 k-points, 2 steps) to 60 s (32 k-points, spin-polarised, 10 steps) on 16 vCPUs (AMD EPYC), summing to 3.0 min.", "r²SCAN+rVV10 single point with band energies (42 atoms, 90 k-points, bands at 129 k-points): 60 s on 16 vCPUs (AMD EPYC).", "Together these used 4.8 vCPU-hours."]}}